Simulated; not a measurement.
{"formula": "Pb2MnReO6", "space_group": "I4mm", "property": "band gap", "method": {"name": "HSE06, without phonons or spin–orbit coupling", "program": "dft", "known_error": "In our tests on 44 magnetic insulators of 3d metals, HSE06 missed the measured gap, mostly an edge of absorption, by 0.7 eV on average, and was usually too wide."}, "notes": ["Whether the gap is direct is judged in the zone of the magnetic cell, which is twice as large as the crystal's primitive cell and folds its bands.", "Spin–orbit coupling, which is left out, may narrow or close this gap.", "In our tests on 186 insulators with lead, it took 0.3 eV off the gap in the median, and up to 1.4.", "HSE06 with spin–orbit coupling isn't set up here for magnets.", "An atomic sphere holds only a third to three quarters of a 4d or 5d ion's spin.", "The remaining notes are on the crystal's structure and ground state.", "The magnetic orders were compared without spin–orbit coupling, which is strong on Re, and can change which is lowest.", "r²SCAN+U can choose the wrong magnetic order, or give one to a crystal that really has none."], "caution": "Some of these results are doubtful; see the notes after them.", "structure": {"cell": {"a": 5.642, "c": 8.754}, "sites": [["Pb", "4b", 0, 0.5, 0], ["Mn", "2a", 0, 0, 0.2348], ["Re", "2a", 0, 0, 0.6912], ["O", "2a", 0, 0, 0.4643], ["O", "2a", 0, 0, 0.8931], ["O", "8c", 0.2435, 0.2435, 0.6651]], "relaxed_in": "r²SCAN+U (U = 1.7 eV on Mn)", "starting_structure": "a calculated one from the Materials Project"}, "values": {"band_gap_eV": 1.28, "gap_type": "indirect", "least_direct_gap_eV": 1.96, "band_gap_with_spin_orbit_eV": null, "sizes_of_the_largest_moments_within_atomic_spheres_μB": {"Mn": 4.04, "Re": 0.35}}, "ground_state": {"method": "r²SCAN+U", "program": "dft", "energy_above_hull_meV_per_atom": 6, "band_gap_eV": 0.19, "band_gap_with_spin_orbit_eV": 0.16, "magnetic_order": "antiferromagnetic"}, "notes_on_the_results": {"notes": ["HSE06 can hold up moments and open a false gap in a compound of a 4d or 5d metal that is really a metal, as many ruthenates and molybdates are.", "The remaining notes are on the crystal's structure and ground state.", "The crystal's relaxation began in space group Fm-3m with 10 atoms in the primitive cell, and didn't keep that symmetry.", "Against the structure on which the magnetic orders were first compared, the lowest one's relaxation strains the crystal by up to 7.5% and shifts atoms by up to 0.38 Å."]}, "run_times": {"this_property": ["HSE06 single point with band energies, 3 runs (20 atoms, 24 k-points, spin-polarised): from 59 s (bands at 6 k-points) to 97 s (bands at 17 k-points) on 16 vCPUs (AMD EPYC), summing to 3.9 min."]}}